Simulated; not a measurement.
{"formula": "TlMgF5", "space_group": "C2/c", "property": "effective masses", "method": {"name": "r²SCAN without spin–orbit coupling or phonons, as the bare bands' conductivity masses, averaged over each edge's carriers at 300 K", "program": "The DFT code and BoltzTraP2 26.3.1", "known_error": "We have no test on bands as narrow as its holes', whose masses depend strongly on the functional, and whose real carriers often hop as small polarons, while in our tests the electrons' masses of 12 semiconductors were 8% off HSE06's."}, "notes": ["A carrier's mass is the harmonic mean over directions.", "The distance to the next band is the least at one k-point, among the states within 0.1 eV of the edge.", "Coordinates of k are in the reciprocal axes of the conventional cell.", "The remaining notes are on the crystal's structure and ground state.", "The gap of a halide in r²SCAN is typically 25 to 35% too narrow, by our tests."], "values": {"electron_mass_mₑ": 0.64, "electron_masses_by_direction_mₑ": {"at 5° from c": 0.59, "at 5° from the normal to the bc plane": 0.66, "along b": 0.69}, "electron_density_of_states_mass_mₑ": 0.63, "effective_density_of_conduction_states_at_300_K_per_cm3": 1.3e+19, "conduction_bottom_at": "Γ", "distance_to_the_next_conduction_band_eV": 1.76, "hole_mass_mₑ": 10, "hole_masses_by_direction_mₑ": {"at 10° from a": 5.7, "at 10° from the normal to the ab plane": 15, "along b": 21}, "hole_density_of_states_mass_mₑ": 19, "effective_density_of_valence_states_at_300_K_per_cm3": 2.1e+21, "valence_top_at": "zone-boundary point k = (0.5, 0.5, 0)", "distance_to_the_next_valence_band_eV": 0.0}, "structure": {"cell": {"a": 8.838, "b": 6.479, "c": 7.466, "beta": 114.61}, "sites": [["Tl", "4e", 0, 0.445, 0.25], ["Mg", "4a", 0, 0, 0], ["F", "4e", 0, 0.0912, 0.25], ["F", "8f", 0.0216, 0.3033, 0.9679], ["F", "8f", 0.2426, 0.0447, 0.6301]], "relaxed_in": "r²SCAN", "starting_structure": "a calculated one from the Alexandria database"}, "ground_state": {"method": "r²SCAN", "program": "dft", "energy_above_hull_meV_per_atom": 23, "magnetic_order": "none"}, "notes_on_the_results": {"notes": ["The valence band comes within 0.02 eV of its top at Γ too."]}, "run_times": {"this_property": ["r²SCAN single point with band energies, 5 runs (14 atoms, 63 k-points): from 6 s (bands at 117 k-points) to 18 s (bands at 320 k-points) on 16 vCPUs (AMD EPYC), summing to 51 s.", "BoltzTraP2, band interpolation and Boltzmann transport (14 atoms, 11 bands, 450 irreducible k-points): 10 s on 4 vCPUs (AMD EPYC).", "Together these used 14 vCPU-minutes."]}}